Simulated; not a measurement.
{"formula": "CoIr2Ga4", "space_group": "R-3m", "property": "Mössbauer parameters", "of": {"nucleus": "193Ir"}, "method": {"name": "r²SCAN", "program": "dft", "known_error": "These runs use the DFT code's usual PAW data, as the ground state did."}, "notes": ["The hyperfine field rests on the calculated magnetic order, leaves out its orbital and dipolar parts, which can be as large, and isn't given as a value. It has hardly been tested at this nucleus, and may be several times off.", "Spin–orbit coupling is left out, which can move the gradients at and beside Ir. In our tests it moved some heavy elements' by next to nothing, and Bi's in Bi₂Se₃ by over half.", "The gradients are those of the magnetic state, whose order, uneven filling of the orbitals or slight distortion can give a site a gradient or an asymmetry that the structure's symmetry forbids.", "The line was fitted to shifts from −2.26 to +0.26 mm/s, so one outside that range may be further off.", "The remaining notes are on the crystal's structure and ground state.", "r²SCAN puts the magnetic metals Cr, Fe and Co too low in energy beside many of their compounds, so one that has been made can seem unstable, most of all where that element is among its competing phases.", "r²SCAN can give a metal moments that are too large, or that the real one lacks, and can choose the wrong order."], "structure": {"cell": {"a": 4.201, "c": 20.168}, "sites": [["Co", "3a", 0, 0, 0], ["Ir", "6c", 0, 0, 0.2545], ["Ga", "6c", 0, 0, 0.129], ["Ga", "6c", 0, 0, 0.3825]], "relaxed_in": "r²SCAN", "starting_structure": "a calculated one from the Alexandria database"}, "values": {"sites": {"Ir": {"isomer_shift_mm_per_s": 0.37, "quadrupole_splitting_mm_per_s": 0.32, "Vzz_1e21_V_per_m2": 2.07, "asymmetry": 0, "Vzz_axis": "along c (towards a neighbouring Ga)", "contact_hyperfine_field_T": null}}}, "ground_state": {"method": "r²SCAN", "program": "dft", "energy_above_hull_meV_per_atom": 42, "magnetic_order": "ferromagnetic"}, "notes_on_the_results": {"notes": ["The parameters are for atoms at rest. Velocities are for the γ ray of 73 keV. The splitting has the sign of eQVzz, for the ground level's tabulated quadrupole moment Q of +751 mb (Stone, IAEA, INDC(NDS)-0833, 2021).", "At Ir, a coarser mesh of k-points changes the quadrupole splitting by 0.02 mm/s.", "At Ir the calculation gives a contact hyperfine field of +0.8 T, counted as positive along the crystal's net spin moment.", "By Löwdin's projections in the DFT code, Ir's d orbitals hold 8.19 electrons, and dxy + dx²−y² − (dxz + dyz)/2 − dz² is 0.00, with z along the axis of Vzz. These counts move charge from anions to cations, so they compare only between sites with like neighbours, and to about 0.03 electron. A positive imbalance makes Vzz more positive, but uneven p orbitals, which aren't counted, often outweigh it.", "The isomer shift is against Ir metal, from the density at the nucleus by a straight line that is fitted to the measured shifts of 7 sites. So few sites make the known error itself unsure, and five of them are complex ions, which we calculated in salts of our own choice."]}, "run_times": {"this_property": ["r²SCAN single point with electric field gradients (7 atoms, 4,000 k-points, spin-polarised): 54 s on 16 vCPUs (Intel Xeon).", "r²SCAN single point with electric field gradients on a coarser k-mesh as a check (7 atoms, 2,048 k-points, spin-polarised): 2.6 min on 4 vCPUs (Intel Xeon).", "r²SCAN single point (7 atoms, 864 k-points, spin-polarised): 75 s on 4 vCPUs (AMD EPYC).", "Together these used 30 vCPU-minutes."]}}